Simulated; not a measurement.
{"subject": "A step of wet etching: the Si–Br bond of Si(SiH₃)₃–Br, attacked in water by OH⁻, with 2 further water molecules", "context": "The cluster is a free molecule that stands for one site of silicon after a halogen's etch, with no lattice to hold it. The etchant is met in TMAH, KOH and ammonia baths. Clusters and etchants are crossed systematically, so this needn't be a workable etch, and one step's rate isn't a film's etch rate.", "cluster_smiles": "[SiH3][Si:1]([SiH3])([SiH3])[Br:2]", "etchant_smiles": "[OH-:3]", "numbered_atoms": "1 is the centre, 2 leaves it, and 3 or an atom like it attacks. Protons on N, O, S and halogens are free to move, so the names are of the starting forms.", "total_charge": -1, "method": {"search": "A learned potential (OrbMol-v2), with a correction for the solvent that we fitted to DFT, searched at random for the complexes, intermediates and saddles, with protons passing directly or by way of the other molecules. It kept only paths on which the named etchant breaks the named bond, though a water may bind the centre too, and which leave the cluster's other bonds whole. So an attack by another of the molecules, on another bond or on a capping group may be faster. Most of that search ran on a quicker network that we taught to copy the potential, which then refined the lowest. All structures are closed shells, so no path by way of radicals, or of the solid's own electrons and holes, was searched.", "structures_and_vibrations": "B3LYP-D4 in PySCF, in a C-PCM continuum of water with SMD's radii (but at least 2 Å for metals), then converged the lowest candidates, followed each saddle downhill to both its ends by relaxations in short steps, and gave the vibrations, by differences of its forces. Its basis is def2-SVP on H to F, and def2-TZVP on heavier atoms without the main groups' f functions, with diffuse functions on N, chalcogens and halogens. Every structure, vibration and energy here is from DFT or beyond. ", "energies": "Final energies are single points by PySCF, in the def2-TZVPD basis with density fitting, in SMD's continuum of water at 25 °C, with SMD18's radii for Br and I and at least 2 Å for each metal. Elements past Kr have def2's scalar-relativistic core potentials, and there is no other relativity, no spin–orbit coupling and no counterpoise correction. The second continuum is C-PCM, with 1.2 times the van der Waals radii (1.32 Å for H, and at least 2.4 Å for metals) and no surface tensions. The values in a vacuum are on the same structures. There most ions with two or more negative charges don't bind their last electrons, which only the basis holds in. CCSD(T) is a composite estimate of its basis limit in a vacuum, with ωB97M-V's solvation energy added: Hartree–Fock in quadruple zeta, MP2's correlation extrapolated from triple and quadruple zeta (both by PySCF), and Psi4's DLPNO-CCSD(T) less its local MP2 in triple zeta, with its normal cut-offs, but for a tight one on pairs and looser ones on triples. The bases are jun-cc-pV(n+d)Z for H, B to F and Al to Cl, cc-pwCVnZ for the d block, and aug-cc-pwCVnZ less its highest diffuse shell for the heavier p block, with core potentials from Cu on. The d block's outer cores and the heavier p block's d shells are correlated, and other cores are frozen. On 14 small reactions of ours, the local approximation was 0.014 eV (0.6% of their mean size) from canonical CCSD(T) on average, and at most 0.04 eV (3%), and bound every complex a little too weakly.", "charges_and_bond_orders": "Charges, Wiberg's bond orders (both in intrinsic atomic orbitals) and frontier levels are ωB97M-V's in SMD. Atoms are numbered by their lines in that point's own structure, and angles are in degrees.", "free_energies": "A free energy adds to each method's energy the zero-point and thermal terms of a rigid rotor and harmonic oscillator, with Grimme's free-rotor entropy for soft modes, at 1 mol/L. Each state is the lowest arrangement that was found for it, with no symmetry number or entropy of conformers, so values are for one bond. Changes of conformer and of hydrogen bonds, the moves of protons away from an intermediate's centre or within the reactants' and products' complexes, and a metal's uptake of water are all taken to be fast.", "barriers_and_rates": "The barrier is the largest rise in free energy along the path, from the separate reactants, their complex, or any intermediate that is reached before that rise's top. B3LYP-D4, with estimated thermal terms, judges which minima off the path are so reached. But where such a minimum seemed deep enough to raise the barrier, and its way in lay within about 30 kJ/mol of that top, ωB97M-V at 25 °C settles it for all methods. Every method's barrier is along the path that is lowest by ωB97M-V, which needn't be its own lowest. Rates are Eyring's, with no tunnelling or recrossing. The continuum is that of pure water at 25 °C at every temperature, which is a rough stand-in for a hot or concentrated bath, and its own entropy is counted in the energy. Bringing molecules together costs a gas's entropy here, so a barrier from the separate reactants probably grows too fast with temperature, by roughly 15 kJ/mol in 100 K, and these rates give no reliable activation energy."}, "known_errors": "These calculations missed their check against measurements, in every method. On 31 measured rates of molecules in water, ωB97M-V's barriers are 13 kJ/mol (17%) off on average, which is over a hundredfold in rate. It orders 49 of 53 clearly different pairs of molecules' rates rightly, but its differences are about as far off as the measured ones are large. Against 19 etch rates of Si, Ge and their compounds, each taken as one site's barrier, it's 27 kJ/mol (30%) off, and orders only 16 of 21 clear pairs rightly, so it doesn't predict selectivities. Its 22 activation energies are 30 kJ/mol (51%) too low on average. No molecule tested an oxidation, fluoride's attack on Si, or any bond of Si or Ge but Si–O, and nothing tested HfO₂, ZrO₂, a low-k film or any III–V compound but AlN. Water's own path also runs in such a bath, so a barrier above water's doesn't mean that this etchant slows the step. In our own tests, three new searches in place of the one, with an earlier and less thorough way of following them up, moved 102 barriers by 4 kJ/mol (6%) on average, 13 of them by over 10, and by at most 26. Converging and vibrating the structures again in a triple-zeta basis on every atom moved 21 smaller cases' barriers by 1.2 kJ/mol (1.4%) on average, and by at most 4. The forces leave out the grid's response. Adding it, on a finer grid, moved 34 structures' free energies by 0.3 kJ/mol on average (0.4% of a typical barrier), and by at most 3.", "separate_reactants": {"about": "The zero of every level is the cluster alone at 1 mol/L, and the etchant together with its waters at 1 mol/L, each in the continuum.", "cluster": {"centre": "Si2", "centre's_charge": 0.14, "centre's_neighbours": [{"atoms": "Si2–Br5", "group": "Br, which leaves", "length_ang": 2.303, "bond_order": 0.86, "charge": -0.32, "hydrogen_bonds_accepted": 0}, {"atoms": "Si2–Si1", "group": "SiH₃", "length_ang": 2.346, "bond_order": 0.97, "charge": 0.42, "angle_from_the_leaving_atom": 106}, {"atoms": "Si2–Si3", "group": "SiH₃", "length_ang": 2.346, "bond_order": 0.97, "charge": 0.42, "angle_from_the_leaving_atom": 106}, {"atoms": "Si2–Si4", "group": "SiH₃", "length_ang": 2.346, "bond_order": 0.97, "charge": 0.42, "angle_from_the_leaving_atom": 106}], "highest_filled_eV": -9.547, "lowest_empty_eV": 0.407}, "etchant_with_its_waters": {"molecules": "OH⁻ + 2 H₂O", "highest_filled_eV": -9.597}}, "mechanism": "direct: no adduct of the new group was found to lie on the path", "lowest_path_found": [{"point": "the reactants' complex", "molecules": "Si₄H₉Br + OH⁻ + 2 H₂O", "free_energy_at_25_C_kJ_per_mol": {"ωB97M-V": 29.8, "PBE0-D3(BJ)": 34.8, "r²SCAN-D4": 30.8, "LC-ωPBE-D3(BJ)": 33.4, "ωB97M-V in C-PCM": 33.7}, "energy_without_thermal_terms_by_ωB97M-V_kJ_per_mol": -25.3, "centre": "Si2", "centre's_charge": 0.14, "centre's_neighbours": [{"atoms": "Si2–Br5", "group": "Br, which leaves", "length_ang": 2.327, "bond_order": 0.83, "charge": -0.34, "hydrogen_bonds_accepted": 0}, {"atoms": "Si2–Si1", "group": "SiH₃", "length_ang": 2.35, "bond_order": 0.97, "charge": 0.42, "angle_from_the_leaving_atom": 103}, {"atoms": "Si2–Si3", "group": "SiH₃", "length_ang": 2.346, "bond_order": 0.97, "charge": 0.43, "angle_from_the_leaving_atom": 101}, {"atoms": "Si2–Si4", "group": "SiH₃", "length_ang": 2.347, "bond_order": 0.97, "charge": 0.43, "angle_from_the_leaving_atom": 102}]}, {"point": "held point 1", "what": "No lower saddle was found for this part, in which Si2–O7 forms and Si2–Br5 breaks. In its place this is the structure relaxed with Si2–O7 held apart, from which DFT falls to the bonded side when it's let go.", "force_left_on_that_bond_eV_per_ang": 0.08, "free_energy_at_25_C_kJ_per_mol": {"ωB97M-V": 32.3, "PBE0-D3(BJ)": 40.2, "r²SCAN-D4": 33.7, "LC-ωPBE-D3(BJ)": 37.8, "ωB97M-V in C-PCM": 32.1}, "energy_without_thermal_terms_by_ωB97M-V_kJ_per_mol": -26.8, "centre": "Si2", "centre's_charge": 0.15, "centre's_neighbours": [{"atoms": "Si2–Br5", "group": "Br, which leaves", "length_ang": 2.343, "bond_order": 0.8, "charge": -0.36, "hydrogen_bonds_accepted": 0}, {"atoms": "Si2–Si1", "group": "SiH₃", "length_ang": 2.344, "bond_order": 0.98, "charge": 0.43, "angle_from_the_leaving_atom": 99}, {"atoms": "Si2–Si3", "group": "SiH₃", "length_ang": 2.347, "bond_order": 0.98, "charge": 0.42, "angle_from_the_leaving_atom": 101}, {"atoms": "Si2–Si4", "group": "SiH₃", "length_ang": 2.347, "bond_order": 0.98, "charge": 0.42, "angle_from_the_leaving_atom": 101}, {"atoms": "Si2–O7", "group": "OH", "length_ang": 3.367, "bond_order": 0.04, "charge": -1.01, "hydrogen_bonds_accepted": 2, "angle_from_the_leaving_atom": 178}]}, {"point": "the products' complex", "molecules": "Si₄H₁₀O + Br⁻ + 2 H₂O", "free_energy_at_25_C_kJ_per_mol": {"ωB97M-V": -97.0, "PBE0-D3(BJ)": -89.3, "r²SCAN-D4": -94.2, "LC-ωPBE-D3(BJ)": -88.3, "ωB97M-V in C-PCM": -119.6}, "energy_without_thermal_terms_by_ωB97M-V_kJ_per_mol": -160.4, "centre": "Si2", "centre's_charge": 0.49, "centre's_neighbours": [{"atoms": "Si2–Br5", "group": "Br, which leaves", "length_ang": 3.963, "bond_order": 0, "charge": -0.81, "hydrogen_bonds_accepted": 2}, {"atoms": "Si2–Si1", "group": "SiH₃", "length_ang": 2.354, "bond_order": 0.95, "charge": 0.35}, {"atoms": "Si2–Si3", "group": "SiH₃", "length_ang": 2.356, "bond_order": 0.96, "charge": 0.37}, {"atoms": "Si2–Si4", "group": "SiH₃", "length_ang": 2.347, "bond_order": 0.97, "charge": 0.39}, {"atoms": "Si2–O6", "group": "OH", "length_ang": 1.682, "bond_order": 0.73, "charge": -0.88, "hydrogen_bonds_accepted": 1}]}], "barrier": {"at_25_C_kJ_per_mol": {"ωB97M-V": 32.3, "PBE0-D3(BJ)": 40.2, "r²SCAN-D4": 33.7, "LC-ωPBE-D3(BJ)": 37.8, "ωB97M-V in C-PCM": 33.7}, "range_over_the_methods_kJ_per_mol": 7.9, "that_range_as_percent_of_ωB97M-V's_barrier": 24, "by_ωB97M-V_it_runs": "from the separate reactants to held point 1", "its_parts_by_ωB97M-V_kJ_per_mol": {"energy_in_a_vacuum": -95.4, "the_continuum": 68.6, "zero_point_energy": 8.1, "thermal_enthalpy": 0.0, "minus_T_times_entropy": 51.0}, "the_same_rise_by_the_structures'_B3LYP-D4_kJ_per_mol": 40.6}, "rates": [{"celsius": 25, "barrier_by_ωB97M-V_kJ_per_mol": 32.3, "log10_of_the_rate_per_second_with_1_mol_per_L_of_etchant": {"ωB97M-V": 7.1, "PBE0-D3(BJ)": 5.8, "r²SCAN-D4": 6.9, "LC-ωPBE-D3(BJ)": 6.2, "ωB97M-V in C-PCM": 6.9}, "log10_of_the_dilute_rate_constant_from_the_separate_reactants_by_ωB97M-V_L_per_mol_s": 7.1}, {"celsius": 80, "barrier_by_ωB97M-V_kJ_per_mol": 41.8, "log10_of_the_rate_per_second_with_1_mol_per_L_of_etchant": {"ωB97M-V": 6.7, "PBE0-D3(BJ)": 5.5, "r²SCAN-D4": 6.5, "LC-ωPBE-D3(BJ)": 5.9, "ωB97M-V in C-PCM": 6.6}}], "net_reaction": {"about": "That bond's reaction with the neutral reagent, between separate molecules in the continuum with no explicit water, each at 1 mol/L but for water, which is pure. Against eight measured equilibria, ωB97M-V's net reactions are 28 kJ/mol (109%) too favourable for the four in which HF replaces a borate's OH, and 6 (47%) off on average for the rest.", "smiles": "O + [SiH3][Si]([SiH3])([SiH3])Br >> Br + O[Si]([SiH3])([SiH3])[SiH3]", "free_energy_at_25_C_kJ_per_mol": {"ωB97M-V": 26.5, "PBE0-D3(BJ)": 33.8, "r²SCAN-D4": 24.9, "LC-ωPBE-D3(BJ)": 29.1, "CCSD(T)": 30.1, "ωB97M-V in C-PCM": 20.0}, "energy_without_thermal_terms_by_ωB97M-V_kJ_per_mol": 43.5}, "starts_in_the_search": 10326, "doubts": ["Some of these results are doubtful; see the notes after them."], "series": ["Si–Br, with H or SiH₃ on the centre, in which what changes is the number of SiH₃ groups on the centre", "Si(SiH₃)₃–Br with each etchant"], "structures_ang": {"the separate cluster": ["Si 1.921 -0.595 1.038", "Si -0.146 0.277 0.353", "Si -1.798 -1.371 0.111", "Si 0.032 1.670 -1.526", "Br -0.856 1.632 2.076", "H 1.742 -1.371 2.292", "H 2.877 0.517 1.278", "H 2.455 -1.486 -0.024", "H -1.923 -2.139 1.376", "H -3.098 -0.729 -0.208", "H -1.415 -2.291 -0.992", "H 0.496 0.867 -2.688", "H -1.294 2.265 -1.833", "H 1.008 2.754 -1.251"], "the reactants' complex": ["Si -0.116 0.789 -2.441", "Si -1.196 0.673 -0.357", "Si -1.660 -1.498 0.401", "Si -0.423 2.265 1.184", "Br -3.339 1.444 -0.832", "O 1.942 -2.377 -1.382", "O 0.739 -0.602 2.553", "O 2.211 -0.565 0.433", "H 1.358 0.721 -2.292", "H -0.480 2.082 -3.078", "H -0.579 -0.323 -3.311", "H -2.588 -2.102 -0.593", "H -2.354 -1.430 1.712", "H -0.457 -2.355 0.503", "H -1.114 2.096 2.486", "H 1.047 2.205 1.369", "H -0.773 3.602 0.632", "H 2.027 -1.644 -0.665", "H 1.324 -0.557 1.710", "H 1.076 -2.780 -1.223", "H 2.224 0.314 0.029", "H 1.130 0.041 3.161"], "held point 1": ["Si 0.969 1.536 1.451", "Si 0.888 -0.655 0.622", "Si -0.929 -2.020 1.209", "Si 1.707 -1.082 -1.535", "Br 2.588 -1.596 1.932", "O 0.539 2.107 -1.987", "O -1.540 0.795 -1.207", "O -2.551 1.013 1.157", "H 0.751 1.455 2.920", "H -0.010 2.476 0.866", "H 2.345 2.047 1.214", "H -2.074 -1.893 0.276", "H -0.442 -3.425 1.164", "H -1.368 -1.722 2.595", "H 0.683 -0.905 -2.592", "H 2.156 -2.501 -1.551", "H 2.882 -0.219 -1.816", "H 0.689 1.856 -2.909", "H -2.153 0.887 0.218", "H -1.547 -0.117 -1.528", "H -0.276 1.554 -1.692", "H -3.304 0.407 1.192"], "the products' complex": ["Si 0.851 1.806 0.581", "Si -0.666 0.341 -0.465", "Si -2.835 0.787 0.339", "Si -0.603 0.697 -2.784", "Br -0.897 -1.876 2.813", "O -0.238 -1.270 -0.235", "O 2.417 -1.301 2.416", "O 2.478 -1.775 -0.375", "H 2.250 1.541 0.149", "H 0.500 3.201 0.197", "H 0.786 1.703 2.062", "H -3.716 -0.397 0.151", "H -2.845 1.171 1.774", "H -3.408 1.920 -0.440", "H -0.896 2.127 -3.068", "H -1.613 -0.141 -3.484", "H 0.739 0.370 -3.337", "H -0.423 -1.594 0.688", "H 1.466 -1.456 2.593", "H 2.510 -1.481 1.455", "H 2.644 -2.703 -0.598", "H 1.500 -1.670 -0.430"]}, "notes_on_the_results": {"doubts": ["The highest point of the climb is held point 1, and no saddle, so the barrier is only a rough one."]}, "run_times": ["search by a learned potential (OrbMol-v2) plus a model of solvation, 4 runs (8 to 22 atoms): 21 to 1,135 s each on 16 vCPUs (AMD EPYC).", "convergence of saddles, with the descents to their ends, by B3LYP-D4 in C-PCM water, in PySCF (22 atoms): 478 s on 8 vCPUs (AMD EPYC).", "relaxation of the lowest candidates by B3LYP-D4 in C-PCM water, in PySCF, 3 runs (14 to 22 atoms): 30 to 854 s each on 8 vCPUs (AMD EPYC, Intel Xeon).", "vibrations by B3LYP-D4 in C-PCM water, in PySCF, 5 runs (14 to 22 atoms): 125 to 712 s each on 16 vCPUs (AMD EPYC, Intel Xeon).", "relaxation of the lowest candidates by B3LYP-D4 in C-PCM water, in PySCF, 4 runs (2 to 15 atoms): 16 to 51 s each on 4 vCPUs (AMD EPYC).", "vibrations by B3LYP-D4 in C-PCM water, in PySCF, 3 runs (2 to 8 atoms): 7 to 53 s each on 4 vCPUs (AMD EPYC).", "search by a learned potential (OrbMol-v2) plus a model of solvation, 2 runs (2 to 3 atoms): 10 to 18 s each on 4 vCPUs (AMD EPYC).", "def2-TZVPD single points in PySCF, in four functionals in SMD water, and in ωB97M-V also in C-PCM and a vacuum, 8 runs (2 to 22 atoms): 16 to 575 s each on 4 vCPUs (AMD EPYC, Intel Xeon)."]}